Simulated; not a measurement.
{"formula": "MnPt8Al2", "space_group": "C2/m", "property": "magnetic ground state among collinear orders", "method": {"name": "r²SCAN", "program": "dft", "known_error": "On metals of V to Ni other than oxides and halides in our tests, it told rightly whether a magnet has a net moment or is an antiferromagnet in 82 of 96, made strong magnets' net moments 14% too large on average, and gave moments to 13 of 22 that have no magnetic order. Its competing phases and elements may have used any of our builds. Put on one zero, their energies agreed within 0.13 meV per atom in nine of ten, but about one magnetic run in fifty ended in another state."}, "notes": ["The moments are spins alone, and a site's is that within a sphere whose radius is about 0.4 of its atom's shortest bond.", "A label such as Pt1 counts that element's sites, in the structure's order.", "The values with spin–orbit coupling rest on a further run, with no atom moved and the spins started along c. All the others leave it out.", "Plain r²SCAN's moments in the antiferromagnetic metals that we tested were about right where the measured ones are large, but 1 to 2 μB too high where those are about 2 μB or less. Plain r²SCAN also gives moments, small or large, to many metals that have no magnetic order."], "caution": "Some of these results are doubtful; see the notes after them.", "values": {"magnetic_order": "antiferromagnetic", "kind_of_order_is_decided_in_this_method": true, "net_moment_μB_per_formula_unit": 0.0, "site_moments_μB": {"Mn": [4.03, -4.03], "Pt1": [0.07, -0.07], "Pt2": [0.04, -0.04], "Pt3": [0.08, -0.08]}, "with_spin_orbit": {"sizes_of_spin_moments_μB": {"Mn": 4.02}}, "without_it_on_the_same_k_points": {"sizes_of_spin_moments_μB": {"Mn": 4.03}}, "list_of_orders": [{"order": "the ground state's order (spins opposed in none of the Mn–Mn pairs at 3.99 Å, all at 6.26 Å and all at 7.19 Å)", "energy_meV_per_magnetic_atom": -51}, {"order": "spins opposed in none of the Mn–Mn pairs at 3.99 Å, all at 6.26 Å and none at 7.19 Å", "energy_meV_per_magnetic_atom": -32}, {"order": "spins opposed in none of the Mn–Mn pairs at 3.99 Å, none at 6.26 Å and all at 7.19 Å", "energy_meV_per_magnetic_atom": -19.8}, {"order": "spins opposed in all of the Mn–Mn pairs at 3.99 Å, all at 6.26 Å and half at 7.19 Å", "energy_meV_per_magnetic_atom": -11.6}, {"order": "parallel spins", "energy_meV_per_magnetic_atom": 0}]}, "structure": {"cell": {"a": 13.844, "b": 3.98, "c": 6.264, "beta": 108.22}, "sites": [["Mn", "2a", 0, 0, 0], ["Pt", "4i", 0.1015, 0, 0.4645], ["Pt", "4i", 0.1782, 0, 0.9316], ["Pt", "4i", 0.3519, 0, 0.7879], ["Pt", "4i", 0.4544, 0, 0.2739], ["Al", "4i", 0.2779, 0, 0.3475]], "relaxed_in": "r²SCAN", "starting_structure": "a calculated one from the Alexandria database"}, "ground_state": {"method": "r²SCAN", "program": "dft", "energy_above_hull_meV_per_atom": 78}, "notes_on_the_results": {"notes": ["By their coarse meshes of k-points, the list's energies can be several meV off.", "Spins are parallel out to 3.98 Å, and opposed in all of the Mn–Mn pairs at 6.26 Å and in all at 7.20 Å.", "This is the lowest state found from six collinear starts. The list's distances and energies, per Mn, are from rougher runs with fewer k-points, on the structure relaxed from parallel spins. With the two compared states relaxed and with the full k-points, this state lies 49 meV per Mn below parallel spins. The list leaves out further states, from −5.3 up."]}}